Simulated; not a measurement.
{"formula": "CaTeF6", "space_group": "Fm-3m", "property": "elastic stiffness", "method": {"name": "r²SCAN, from the stresses under strains of about 1% with the atoms relaxed, at 0 K", "program": "dft", "known_error": "In our tests of r²SCAN on semiconductors and insulators without moments, the bulk modulus was typically 6% from the measured one (167 crystals), and the shear modulus 4%, mostly too high (57)."}, "notes": ["The constants are the independent ones, in Voigt's notation.", "The first three moduli are a polycrystal's, as Hill's means of Reuss's and Voigt's bounds, and they give the sound speeds and the Debye temperature. The hydrostatic bulk modulus is a single crystal's, in the limit of zero pressure. The minimum conductivity is Cahill's estimate of what vibrations alone would carry in the same solid fully disordered, at high temperature, and isn't the crystal's.", "An elastically stable crystal can still have unstable vibrations.", "The values leave out spin–orbit coupling.", "The remaining notes are on the crystal's structure and ground state.", "The gap of a halide in r²SCAN is typically 25 to 35% too narrow, by our tests.", "With spin–orbit coupling a gap in r²SCAN is usually too narrow, so it needn't be nearer the real one than the gap without."], "caution": "Some of these results are doubtful; see the notes after them.", "structure": {"cell": {"a": 8.66}, "sites": [["Ca", "4a", 0, 0, 0], ["Te", "4b", 0.5, 0.5, 0.5], ["F", "24e", 0.2602, 0, 0]], "relaxed_in": "r²SCAN", "starting_structure": "a calculated one, made by putting other elements into a structure from the Materials Project or the Crystallography Open Database and relaxing it with the learned potential PET-OMat"}, "values": {"bulk_modulus_GPa": 56.8, "shear_modulus_GPa": 21.4, "young_modulus_GPa": 57.0, "poisson_ratio": 0.33, "elastically_stable": true, "elastic_constants_GPa": {"C11": 148, "C12": 11.2, "C44": 7.1}, "density_g_per_cm3": 2.88, "hydrostatic_bulk_modulus_GPa": 56.8, "bulk_modulus_bounds_GPa": [56.8, 56.8], "shear_modulus_bounds_GPa": [11.1, 31.6], "universal_anisotropy_index": 9.2, "bulk_over_shear_modulus": 2.66, "young_moduli_along_x_y_z_GPa": [146, 146, 146], "linear_compressibilities_along_x_y_z_per_TPa": [5.87, 5.87, 5.87], "longitudinal_sound_speed_km_per_s": 5.44, "transverse_sound_speed_km_per_s": 2.72, "mean_sound_speed_km_per_s": 3.06, "debye_temperature_K": 333, "minimum_lattice_thermal_conductivity_W_per_m_K": 0.81}, "ground_state": {"method": "r²SCAN", "program": "dft", "energy_above_hull_meV_per_atom": 105, "magnetic_order": "none"}, "notes_on_the_results": {"notes": ["The crystal is so anisotropic that its polycrystal's shear modulus, and what follows from that, is only a rough guide."]}, "run_times": {"this_property": ["r²SCAN relaxation in a fixed cell for the elastic constants, 2 runs (8 atoms, 5×5×5 k-mesh, 3 steps): 9 to 12 s each on 4 vCPUs (AMD EPYC)."]}}